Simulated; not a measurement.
{"property": "XPS core-level shifts at a defect", "host": "orthorhombic Si₂N₂O", "formula": "Si2N2O", "space_group": "Cmc2_1", "defect": "F on a site of O next to an interstitial H", "symbol": "F_O–H_i(-2)", "charge": -2, "series": ["Core-level shifts of F in orthorhombic Si₂N₂O", "Core-level shifts of the host's atoms around a guest on a site of O next to an interstitial H in orthorhombic Si₂N₂O"], "method": "Every value is calculated by DFT, and not measured, in the plane-wave PAW program VASP 6.6.1. The cell has 160 sites, on a lattice from r²SCAN in our DFT code, with one mean-value k-point, a cutoff of 410 eV and the PAW files F, H, N, O and Si_GW. The start is the lowest state of this charge in an earlier search of many sites, shapes and spins, in r²SCAN and HSE06. Its relaxation is in the meta-GGA r²SCAN, as a closed shell. That state's bonds, charges and core levels are used to choose at most three atoms, within 5.5 Å of the defect. On that structure, r²SCAN, the screened hybrid HSE06 and the GGA PBEsol give each one's binding energy as the difference of two total energies (ΔSCF), without and with a whole core hole. Its electron leaves the cell, the valence electrons relax, and the atoms and the other core electrons are held. The hole has no spin, and there is no spin–orbit coupling. Such an energy holds a constant of the PAW file, so only its shift is given, from a reference in the same supercell. Our own code aligns each cell with the perfect one by its far atoms' core levels, and takes out the potential of a charged defect's images, as Kumagai and Oba's point charges (Phys. Rev. B 89, 195205) in the crystal's calculated static permittivity. Bader charges are from critic2, with the smooth valence density summed in the whole density's basins, so they can differ from all-electron ones. The warm-ups start from neutral atoms' density, which in a charged cell draws a harmless warning from VASP's mixer (BRMIX).", "definitions": "A positive shift is to a higher binding energy. It's that between two peaks of one sample, with one Fermi level, in the limit of few defects. A defect that moves the Fermi level also moves all the peaks together, which isn't counted. A charged defect's own potential is counted, with no screening by free carriers or by a nearby defect of the other sign. The initial-state part is from the Kohn–Sham core level in the ground state, and the screening part is the rest, which is negative where the electrons screen the hole better than at the reference. The final state is the one that an SCF with a closed shell reached, and there are no satellites, widths or intensities. Few atoms lie beside a dilute defect, so a shift doesn't show that its peak could be seen. A small v is a vacancy.", "lab_check": "This method missed its lab check, whose mark was a mean miss of 25%. On 36 shifts of a host's atom with one or two known bonds changed, r²SCAN's mean miss was 0.63 eV, or 56% of the measured shifts' mean size (59% in HSE06 and 52% in PBEsol). Of the 34 that were measured at 0.3 eV or more, it gave 33 the right sign and 1 almost no shift, but it gave the smaller shift of Si–H in silicon the wrong sign. All are lines of O, C, Si, Ge or As, so no metal's line was checked, and none was measured at a lone defect in a bulk crystal. They are of the same bond at a surface, at an interface or in a film, where its strain, screening and charge differ. Our shift was too large in 13 of the 14 where our defect was charged (mostly O–H), and too small in 15 of the 22 where it was neutral. On 6 shifts between two forms of a guest, mostly in heavily doped or implanted samples, r²SCAN's mean miss was 2.55 eV (89%), with every sign right. Most of that miss is from two shifts in SiO₂ between forms of opposite charge, which it made about 2.5 times too large.", "known_error": "In our tests in r²SCAN, a cell about twice as large moved 35 shifts at 16 charged defects by a mean 0.02 eV (1.5% of their mean size) and at most 0.08, and 12 shifts at 6 neutral ones by a mean 0.04 eV (6%) and at most 0.15, at a deep defect in silicon. A cutoff of 600 eV with harder PAW files for the light elements moved 20 shifts by a mean 0.01 eV (0.7%). Like atoms' core levels in the perfect cells differ by up to 0.04 eV, and mostly by under 0.01, so a shift of under 0.1 eV means little. Searching 61 defects again, with three times the random moves, found a lower state at 7 of their 183 stable charges (4%).", "notes": ["H has no core level.", "In our tests on a few gas molecules, the frozen core of this PAW file for Si made Si 2p shifts about 10% larger than all-electron ΔSCF's in PySCF with bonds to F or Cl, and about 20% with bonds to O."], "lines": [{"line": "F 1s", "atom": "F1", "which": "the defect's own F", "neighbours_in_r²SCAN": "1 Si at 1.75 Å", "Bader_charge_in_r²SCAN_e": -0.88, "against": "the line of F_O(+1) in the same crystal", "shift_eV": {"r²SCAN": -6.72, "HSE06": -6.78, "PBEsol": -6.46}, "agreement_between_methods": "The three methods agree on the sign. They span 0.32 eV, or 5% of their mean size.", "parts_in_r²SCAN_eV": {"initial_state": -6.38, "screening": -0.34}, "alignment_and_images_included_in_r²SCAN_eV": -1.59, "reference_sites_in_r²SCAN": [{"neighbours": "2 Si at 1.79 Å", "Bader_charge_e": -0.92}]}, {"line": "Si 2p", "atom": "Si3", "which": "the Si whose bonds the defect changes most, or one of several such, which is on or near a site of its own, 1.0 Å from the nearest part of the defect", "neighbours_in_r²SCAN": "1 H at 1.56 Å, 1 F at 1.75 Å, 3 N at 1.90 to 1.97 Å and 1 Si at 2.36 Å", "Bader_charge_in_r²SCAN_e": 2.81, "against": "the line of Si in the perfect crystal", "shift_eV": {"r²SCAN": -2.66, "HSE06": -2.61, "PBEsol": -2.57}, "agreement_between_methods": "The three methods agree on the sign. They span 0.09 eV, or 3% of their mean size.", "parts_in_r²SCAN_eV": {"initial_state": -2.07, "screening": -0.59}, "alignment_and_images_included_in_r²SCAN_eV": -1.05, "reference_sites_in_r²SCAN": [{"neighbours": "1 O at 1.63 Å and 3 N at 1.72 to 1.73 Å", "Bader_charge_e": 3.13}]}, {"line": "N 1s", "atom": "N7", "which": "of the N at and around the defect, the one with the largest initial-state shift, which is on or near a site of its own, 2.4 Å from the nearest part of the defect", "neighbours_in_r²SCAN": "3 Si at 1.69 to 1.90 Å", "Bader_charge_in_r²SCAN_e": -2.27, "against": "the line of N in the perfect crystal", "shift_eV": {"r²SCAN": -2.34, "HSE06": -2.36, "PBEsol": -2.26}, "agreement_between_methods": "The three methods agree on the sign. They span 0.10 eV, or 4% of their mean size.", "parts_in_r²SCAN_eV": {"initial_state": -2.15, "screening": -0.19}, "alignment_and_images_included_in_r²SCAN_eV": -1.02, "reference_sites_in_r²SCAN": [{"neighbours": "3 Si at 1.72 to 1.73 Å", "Bader_charge_e": -2.31}]}], "structure_in_r²SCAN": {"shape": "One F lies between the sites, with 1 Si at 1.75 Å. One H lies between the sites, with 1 Si at 1.56 Å. A 2-fold site of O is empty, 1.62 Å from the F and 1.41 Å from the H. Those two atoms are 2.38 Å apart. Of the host's other atoms, these have drawn together: Si–Si from 3.14 to 2.36 Å.", "largest_force_eV_per_Å": 0.03, "triplet_above_the_closed_shell_at_this_structure_and_k_point_eV": 3.86, "nearest_and_most_shifted_atoms": {"columns": "atom, x, y and z (Å from the defect's middle), Bader charge (e), and initial-state shift (eV; F 1s, N 1s, O 1s and Si 2p) from its own site in the perfect crystal, or for one of the defect's own atoms from its reference", "rows": ["F1 -0.109 -0.968 -0.822 -0.88 -6.38", "H2 -0.172 0.466 1.080 -0.69 –", "Si3 -0.756 0.595 -0.362 +2.81 -2.07", "Si4 1.574 0.922 -0.585 +1.83 -2.22", "N5 -1.790 1.019 2.737 -2.31 -1.50", "Si6 -1.261 2.439 1.891 +3.11 -1.51", "N7 -2.286 -0.365 0.234 -2.27 -2.15", "N8 -1.524 2.309 0.228 -2.27 -1.97", "N9 2.600 -0.358 0.221 -2.29 -1.21", "N10 -1.499 0.919 -2.153 -2.26 -1.94", "Si11 -2.584 -1.868 -0.497 +3.12 -1.48", "O12 0.266 -2.752 -2.761 -1.63 -1.14", "Si13 -2.612 -0.239 1.885 +3.12 -1.48", "O14 0.288 2.812 2.279 -1.65 -1.27", "N15 -2.285 -1.809 -2.200 -2.30 -1.39", "N16 2.205 2.375 0.257 -2.31 -1.33"]}, "references": {"F_O(+1)": "One F lies on a 2-fold site of O, with 2 Si at 1.79 Å."}, "primitive_cell_Å": ["0.0000 0.0000 4.8559", "4.4423 2.7505 0.0000", "-4.4423 2.7505 0.0000"], "supercell_matrix": [[-2, 2, 1], [-2, -2, -1], [0, -2, 1]], "nearest_image_Å": 13.5}, "run_times": ["r²SCAN relaxation in VASP, with core levels and a triplet's single point, 2 runs (160 to 161 atoms): 799 to 1,003 s each on 16 vCPUs (AMD EPYC).", "r²SCAN relaxation of the perfect cell in VASP, with core levels (160 atoms): 292 s on 16 vCPUs (AMD EPYC).", "r²SCAN single point in VASP, and its Bader charges in critic2, 3 runs (160 to 161 atoms): 222 to 421 s each on 16 vCPUs (AMD EPYC).", "r²SCAN single points without a core hole and with each, in VASP, from a semilocal warm-up, 4 runs (160 to 161 atoms): 512 to 745 s each on 16 vCPUs (AMD EPYC).", "HSE06 single point without a core hole, in VASP, from a semilocal warm-up, 3 runs (160 to 161 atoms): 833 to 988 s each on 16 vCPUs (AMD EPYC).", "HSE06 single point with a core hole, in VASP, from a semilocal warm-up, 6 runs (160 to 161 atoms): 675 to 1,133 s each on 16 vCPUs (AMD EPYC).", "PBEsol single points without a core hole and with each, in VASP, from a semilocal warm-up, 4 runs (160 to 161 atoms): 149 to 463 s each on 16 vCPUs (AMD EPYC).", "PBEsol single point without a core hole, in VASP, from a semilocal warm-up (160 atoms): 70 s on 16 vCPUs (AMD EPYC)."]}